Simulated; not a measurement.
{"formula": "Sr2Ir2Si2B", "space_group": "C2/m", "property": "orbital make-up of the electronic states", "method": {"name": "r²SCAN, with Löwdin's projections of the states", "program": "our DFT code", "known_error": "In our tests on 61 crystals, our DFT code and VASP agreed within 0.05 eV on a centre and 1 point on a share nine times in ten, but another choice of orbitals often changes a share by 10 to 60% of itself, and typically moves a centre by 0.1 eV, or by 0.3 for an early metal's d and 0.7 for a metal's p."}, "notes": ["Our DFT code projects the states on free atoms' orbitals, made orthogonal by Löwdin's method, and our own script averages over energy, so counts and shares are approximate.", "A shell's centre is the mean energy of the middle 80% of its filled states, over all its element's atoms, and its marks are the means around their 10% and 90% points. Its count includes its share of the bonds, so a formally empty shell has one too.", "Energies are from the Fermi level, and states are counted down to −12 eV, or −17 for Si 3p and B 2p. A shell may have gaps between its marks, so its centre is a mean and needn't be a level. Weight in a distant band can pull a mark far out, and the centre too.", "Densities of states are of both spins, and are converged to about 5%, except beside narrow peaks and in dips. Those at the Fermi level are averaged over about 0.1 eV, so beside a steep edge they take in its tail.", "The rest of the states lies in shells that aren't named, such as most elements' outer s, or in no orbital, as between the atoms. Most metals' empty p shells aren't projected on, so their neighbours' counts and shares take in part of that weight.", "The empty d shell of Sr is projected on for the shares, and not for the counts.", "The d shell of Sr is wide enough to take in part of the neighbours' states, so its weight at the Fermi level can be too high.", "These states are calculated without spin–orbit coupling, which would split Ir 5d."], "values": {"filled_shells": {"Ir 5d": {"electrons_per_atom": 8.1, "centre_eV": -3.85, "lower_mark_eV": -6.2, "upper_mark_eV": -1.8}, "Si 3p": {"electrons_per_atom": 3.1, "centre_eV": -3.29, "lower_mark_eV": -5.6, "upper_mark_eV": -0.9}, "B 2p": {"electrons_per_atom": 2.5, "centre_eV": -3.57, "lower_mark_eV": -5.4, "upper_mark_eV": -1.1}}, "states_at_the_fermi_level_per_eV_per_atom": 0.31, "mean_states_per_eV_per_atom_in_ranges_from_the_fermi_level": {"−1.5 to 0 eV": 0.35, "−0.3 to 0 eV": 0.26, "0 to 0.3 eV": 0.35, "0 to 1.5 eV": 0.39}, "shares_at_the_fermi_level_percent": {"Si 3p": 28, "Sr 4d": 27, "Ir 5d": 26, "B 2p": 7, "the rest": 12}, "states_at_the_fermi_level_per_eV_per_atom_of_its_element": {"Sr 4d": 0.29, "Ir 5d": 0.28, "Si 3p": 0.3, "B 2p": 0.16}}, "structure": {"cell": {"a": 11.517, "b": 4.211, "c": 7.414, "beta": 127.37}, "sites": [["Sr", "4i", 0.4374, 0, 0.6846], ["Ir", "4i", 0.1958, 0, 0.0825], ["Si", "4i", 0.1896, 0, 0.7552], ["B", "2a", 0, 0, 0]], "relaxed_in": "r²SCAN", "starting_structure": "a calculated one from the Alexandria database"}, "ground_state": {"method": "r²SCAN", "program": "our DFT code", "energy_above_hull_meV_per_atom": 0, "magnetic_order": "none"}, "notes_on_the_results": {"notes": ["Within 1.5 eV of the Fermi level the density of states, per eV and atom and averaged over about 0.1 eV, is highest (0.59) at −1.25 eV. Within 1.5 eV of the Fermi level it is lowest (0.22) at −0.35 eV."]}, "run_times": {"this_property": ["Our DFT code, r²SCAN single point with density of states, 2 runs (7 atoms, 10×10×10 k-mesh, 18×18×18 k-mesh for the density of states): 52 to 66 s each on 16 vCPUs (AMD EPYC).", "Of these, the runs added for the analysis of the shells (methods run: r²SCAN) used 14 vCPU-minutes.", "Of these, the runs added for the analysis of the Fermi level (methods run: r²SCAN) used 18 vCPU-minutes.", "A calculation may also rest on runs that weren't added for it."]}}